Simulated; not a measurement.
{"formula": "BaGa2Sn2", "space_group": "I4/mmm", "property": "plasma frequency and Fermi velocity", "method": {"name": "r²SCAN", "program": "The DFT code and BoltzTraP2 26.3.1", "known_error": "In our tests on 28 metals, its plasma frequencies missed the measured ones by 13% in the median and were mostly too high, most of all in the magnets Fe and FeSn, at 1.7 and 2.6 times the measured."}, "notes": ["BoltzTraP2 interpolated the bands from 330 irreducible k-points. The sums over the Fermi surface are at 300 K, without spin–orbit coupling. The plasma frequency is Drude's, unscreened. All electrons are taken to have one mean free path λ, which isn't calculated. Correlations that make electrons heavier are left out.", "The remaining notes are on the crystal's structure and ground state.", "r²SCAN puts grey tin, the reference for Sn, about 0.1 eV per atom too far below white tin, the metal (against the real difference in Mehl et al., arXiv:2010.07168). So a metal's formation energy can be about 0.1 eV too high for each Sn atom, as our fit to measured intermetallics also finds, with a wide scatter. That changes its energy above the hull only where elemental Sn is a competing phase."], "values": {"plasma_frequency_eV": 6.09, "rms_fermi_velocity_1e5_m_per_s": 11.4, "resistivity_times_mean_free_path_1e-16_ohm_m2": 15.9, "lowest_plasma_frequency_eV": 2.15, "highest_plasma_frequency_eV": 7.31, "resistivity_times_mean_free_path_along_best_axis_1e-16_ohm_m2": 11.3, "resistivity_times_mean_free_path_along_worst_axis_1e-16_ohm_m2": 87.2}, "structure": {"cell": {"a": 5.07, "c": 10.483}, "sites": [["Ba", "2a", 0, 0, 0], ["Ga", "4e", 0, 0, 0.379], ["Sn", "4d", 0, 0.5, 0.25]], "relaxed_in": "r²SCAN", "starting_structure": "a calculated one from the Alexandria database"}, "ground_state": {"method": "r²SCAN", "program": "dft", "energy_above_hull_meV_per_atom": 35, "magnetic_order": "none"}, "notes_on_the_results": {"notes": ["The plasma frequency is 7.31 eV in the ab plane and 2.15 along c, with a root mean square of 6.09. On their own k-mesh, these sums have 0.30 states per eV and atom at the Fermi level.", "The resistivity times λ is 11.3 × 10⁻¹⁶ Ω m² in the ab plane and 87.2 along c, with a harmonic mean of 15.9."]}, "run_times": {"this_property": ["r²SCAN single point with band energies, 2 runs (5 atoms, 400 k-points): 13 s (bands at 66 k-points) and 19 s (bands at 153 k-points) on 4 vCPUs (AMD EPYC).", "r²SCAN single point with band energies, 3 runs (5 atoms, 400 k-points): from 10 s (bands at 330 k-points) to 15 s (bands at 320 k-points) on 16 vCPUs (AMD EPYC), summing to 38 s.", "BoltzTraP2, band interpolation and Boltzmann transport, 3 runs (5 atoms, 4 bands): from 9 s (66 irreducible k-points) to 15 s (153 irreducible k-points) on 4 vCPUs (AMD EPYC), summing to 38 s.", "Together these used 15 vCPU-minutes."]}}